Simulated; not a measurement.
{"formula": "Y5Sc4Al4", "space_group": "C2/m", "property": "altermagnetism and spin splitting", "method": {"name": "r²SCAN", "program": "dft", "known_error": "Its classing of a given order agreed with a second analysis for all 137 antiferromagnets in our tests, so it is as sure as the calculated order and structure."}, "notes": ["These values belong to the calculated collinear order, which may well not be the real one, and another order would have others."], "caution": "The crystal's structure or ground state is in some doubt; see the notes after the results.", "values": {"is_altermagnet": false, "largest_spin_moment_within_a_sphere_μB": 0.23}, "structure": {"cell": {"a": 16.178, "b": 4.802, "c": 10.873, "beta": 128.58}, "sites": [["Y", "2a", 0, 0, 0], ["Y", "4i", 0.3085, 0, 0.9305], ["Y", "4i", 0.3979, 0, 0.6967], ["Sc", "4i", 0.1214, 0, 0.5278], ["Sc", "4i", 0.4012, 0, 0.3133], ["Al", "4i", 0.0756, 0, 0.8019], ["Al", "4i", 0.2287, 0, 0.3259]], "relaxed_in": "r²SCAN", "starting_structure": "a calculated one from the Alexandria database"}, "ground_state": {"method": "r²SCAN", "program": "dft", "energy_above_hull_meV_per_atom": 36, "magnetic_order": "antiferromagnetic"}, "notes_on_the_results": {"notes": ["In the calculated order, spins are parallel out to 4.80 Å, and opposed in all of the Y2–Y2 pairs at 5.39 Å and in none of the Sc2–Sc2 pairs at 5.79 Å. An element's sites are numbered as they come in the structure. The real crystal's pattern can be another.", "It isn't an altermagnet, since a translation takes one spin's atoms to the other's, which makes the two spins' bands the same at every k-point. None of the orders that were searched is one.", "The remaining notes are on the crystal's structure and ground state.", "The crystal's relaxation began in space group I4/m with 13 atoms in the primitive cell, and didn't keep that symmetry.", "DFT often gives a metal weak moments that the real one lacks, so this one's may not be real.", "Against the structure on which the magnetic orders were first compared, the lowest one's relaxation strains the crystal by up to 10.1% and shifts atoms by up to 0.32 Å."]}}